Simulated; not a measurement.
{"formula": "Sr6Sn2NS", "space_group": "Fm-3m", "property": "orbital make-up of the electronic states", "method": {"name": "r²SCAN+rVV10, with Löwdin's projections of the states", "program": "our DFT code", "known_error": "In our tests on 61 crystals, our DFT code and VASP agreed within 0.05 eV on a centre and 1 point on a share nine times in ten, but another choice of orbitals often changes a share by 10 to 60% of itself, and typically moves a centre by 0.1 eV, or by 0.3 for an early metal's d and 0.7 for a metal's p."}, "notes": ["Our DFT code projects the states on free atoms' orbitals, made orthogonal by Löwdin's method, and our own script averages over energy, so counts and shares are approximate.", "A shell's centre is the mean energy of the middle 80% of its filled states, over all its element's atoms, and its marks are the means around their 10% and 90% points. Its count includes its share of the bonds, so a formally empty shell has one too.", "What a shell has below the lowest energy that is counted, as in the 2s bands of N, O and F, is left out, so its count can be short.", "Energies are from the Fermi level, and states are counted down to −12 eV, or −17 for Sn 5s. A shell may have gaps between its marks, so its centre is a mean and needn't be a level. Weight in a distant band can pull a mark far out, and the centre too.", "Densities of states are of both spins, and are converged to about 5%, except beside narrow peaks and in dips. Those at the Fermi level are averaged over about 0.1 eV, so beside a steep edge they take in its tail.", "The rest of the states lies in shells that aren't named, such as most elements' outer s, or in no orbital, as between the atoms. Most metals' empty p shells aren't projected on, so their neighbours' counts and shares take in part of that weight.", "The empty d shell of Sr is projected on for the shares, and not for the counts.", "The d shell of Sr is wide enough to take in part of the neighbours' states, so its weight at the Fermi level can be too high.", "These states are calculated without spin–orbit coupling, which would split Sn 5p."], "structure": {"cell": {"a": 10.804}, "sites": [["Sr", "24e", 0.2359, 0, 0], ["Sn", "8c", 0.25, 0.25, 0.25], ["N", "4a", 0, 0, 0], ["S", "4b", 0.5, 0.5, 0.5]], "relaxed_in": "r²SCAN+rVV10", "starting_structure": "a calculated one from the Alexandria database"}, "values": {"filled_shells": {"Sn 5s": {"electrons_per_atom": 1.7, "centre_eV": -6.06, "lower_mark_eV": -6.3, "upper_mark_eV": -5.6}, "Sn 5p": {"electrons_per_atom": 4.1, "centre_eV": -0.58, "lower_mark_eV": -1.4, "upper_mark_eV": -0.1}, "N 2p": {"electrons_per_atom": 4.9, "centre_eV": -1.48, "lower_mark_eV": -2.0, "upper_mark_eV": -1.0}, "S 3p": {"electrons_per_atom": 5.4, "centre_eV": -3.48, "lower_mark_eV": -3.6, "upper_mark_eV": -2.3}}, "states_at_the_fermi_level_per_eV_per_atom": 0.6, "mean_states_per_eV_per_atom_in_ranges_from_the_fermi_level": {"−1.5 to 0 eV": 0.89, "−0.3 to 0 eV": 1.03, "0 to 0.3 eV": 0.28, "0 to 1.5 eV": 0.08}, "shares_at_the_fermi_level_percent": {"Sn 5p": 57, "Sr 4d": 38, "N 2p": 1, "S 3p": 1, "the rest": 3}, "states_at_the_fermi_level_per_eV_per_atom_of_its_element": {"Sr 4d": 0.38, "Sn 5s": 0.006, "Sn 5p": 1.71, "N 2p": 0.041, "S 3p": 0.034}}, "ground_state": {"method": "r²SCAN+rVV10", "program": "our DFT code", "energy_above_hull_meV_per_atom": 45, "magnetic_order": "none"}, "notes_on_the_results": {"notes": ["Within 1.5 eV of the Fermi level the density of states, per eV and atom and averaged over about 0.1 eV, is highest (1.40) at −1.45 eV. It stays above half of that from −1.78 to −1.27 eV, which reaches beyond those 1.5 eV. Unaveraged, it is under 0.002, as in a gap or a very light band, from about +0.69 to +1.09 eV."]}, "run_times": {"this_property": ["Our DFT code, r²SCAN+rVV10 single point with density of states, 2 runs (10 atoms, 6×6×6 k-mesh, 11×11×11 k-mesh for the density of states): 17 to 21 s each on 16 vCPUs (AMD EPYC).", "Of these, the runs added for the analysis of the shells (methods run: r²SCAN+rVV10) used 5.6 vCPU-minutes.", "Of these, the runs added for the analysis of the Fermi level (methods run: r²SCAN+rVV10) used 4.5 vCPU-minutes.", "A calculation may also rest on runs that weren't added for it."]}}